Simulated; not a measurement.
{"conductor": "Ti (hcp)", "space_group": "P6_3/mmc (194)", "shape": "a free-standing (10-11) film with both faces ending in Ti that, as cut, lies 0.37 Å above the next layer", "atoms_in_the_bare_cut's_repeat": "Ti16", "nominal_thickness_nm_at_r²SCAN's_lattice": 1.78, "series": ["The (10-11) films of Ti (hcp) with both faces ending in Ti that, as cut, lies 0.37 Å above the next layer", "Conductors' bare films of about 1.8 nm in thickness"], "about": "The ballistic conductance counts the channels that are open along the current, with the atoms at rest. It's the most that this perfect periodic structure could pass, with ideal contacts, and isn't a resistivity: a real line conducts far less once it's longer than a mean free path, and roughness can scatter its surface's states most.", "method": "Plane-wave PAW DFT in VASP, in r²SCAN, PBEsol and RPBE, at 450 eV, with the datasets Ti_pv, about 15 Å of vacuum and no dipole correction. The structure is r²SCAN's, and in PBEsol and RPBE it's scaled evenly to that method's own bulk volume, without being relaxed again. The self-consistent run, which gives the work function, has a Gaussian smearing of 0.06 eV, and k-points that span 60 Å or more. In its fixed potential we took the bands and their slopes at 160 k-points in r²SCAN. Our own script then continued each level linearly across its cell of that mesh, found the chemical potential at 300 K, and averaged the number of open channels over the electrons' energies. The bulk's values are calculated likewise, along the same direction. The nominal thickness is that of a layer that holds the conductor's atoms at the bulk's mean volume for an atom. The excess energy is at 0 K, over as much of the bulk crystal as its atoms make. 1 fΩ m² is 10⁻¹⁵ Ω m², and one quantum is 77.5 µS.", "structure_found_by": "It's a flat cut through the crystal. It keeps r²SCAN's bulk lattice along its plane, in the shortest repeat. PBEsol relaxed all its atoms, both as cut and from a shaken start with no symmetry. The shaken one ended no lower, to within 6 meV, so r²SCAN then relaxed the other. Longer repeats and other packings weren't searched, so it needn't be the lowest form, and a real film might reconstruct or break up. r²SCAN's relaxation has 0.1 eV of smearing, and k-points that span 40 Å or more. With those it also tried a start with parallel moments and one with mixed signs. The cell is 0.191 eV lower with moments, so it was relaxed again with them, and the other methods start from those. Each method's final run also started from larger moments, whose state is taken, with no further relaxation, if it's over 3 meV lower. Another magnetic order may be lower still.", "tests": "Our sums gave free electrons' exact conductance within 1% in one, two and three dimensions, but they can miscount at a node or a small gap, usually upwards, unless the mesh there is very fine. Several metals' bulk conductances are within about 1% of those that a second code, our DFT code, gave by another method, and CoSi's and CuAl2's within 3%. A finer mesh moved most tested bulks' by at most about 1%. In seven films, of Cu, Ru, Mo, NiAl, MoP, CoSi and NbAs, a cutoff of 600 eV, 5 Å more vacuum, denser k-points or a finer mesh for the bands moved r²SCAN's conductance by at most 1.1%, its excess energy by 0.4% and its work function by 0.03 eV (0.7%). ", "lab_check": "The conductance hasn't been checked against measurements. The work functions missed our check, on 24 clean faces of ten elements, in films of 1.5 nm or more, against Derry, Kern and Worth's recommended values (as arXiv:1902.07811 quotes them). On average r²SCAN's were 0.28 eV (5.9%) off, PBEsol's 0.20 eV (4.2%) and RPBE's 0.41 eV (8.7%), mostly too low, where our mark was 5%. Their changes between faces were 38 to 43% off, against a mark of 35%, though about 89% had the right sign.", "doubts": ["Some of these results are doubtful; see the notes after them."], "results": {"r²SCAN": {"ballistic_conductance_along": {"[1-210]": {"in_quanta_of_2e2_over_h_per_nm_of_width": 11.4, "per_area_of_the_cross_section_per_fOhm_m2": 0.497, "the_bulk's_per_fOhm_m2": 0.612, "over_the_bulk's": 0.813, "quanta_with_the_chemical_potential_shifted_by_eV": {"-0.2": 13.9, "-0.1": 12.4, "+0.1": 12.0, "+0.2": 14.7}, "percent_in_the_up_spin": 46, "conductivity_over_the_bulk's_if_all_states_had_one_lifetime": 0.758}, "[11-2-3]": {"in_quanta_of_2e2_over_h_per_nm_of_width": 8.07, "per_area_of_the_cross_section_per_fOhm_m2": 0.351, "the_bulk's_per_fOhm_m2": 0.668, "over_the_bulk's": 0.525, "quanta_with_the_chemical_potential_shifted_by_eV": {"-0.2": 9.51, "-0.1": 8.53, "+0.1": 8.88, "+0.2": 10.8}, "percent_in_the_up_spin": 46, "conductivity_over_the_bulk's_if_all_states_had_one_lifetime": 0.38}}, "density_of_states_at_the_chemical_potential_per_eV_and_atom_of_the_conductor": 0.613, "the_bulk's_density_of_states": 0.801, "work_function_eV": 4.02, "excess_energy_eV_per_atom": 0.237, "excess_energy_per_nominal_surface_J_m2": 1.96, "moments_in_the_atoms'_spheres_muB": {"least": -0.14, "most": 1.12, "sum": 3.06}}, "PBEsol": {"lengths_scaled_by": 0.9885, "ballistic_conductance_along": {"[1-210]": {"in_quanta_of_2e2_over_h_per_nm_of_width": 13.9, "per_area_of_the_cross_section_per_fOhm_m2": 0.612, "the_bulk's_per_fOhm_m2": 0.653, "over_the_bulk's": 0.938, "quanta_with_the_chemical_potential_shifted_by_eV": {"-0.2": 12.8, "-0.1": 12.1, "+0.1": 13.8, "+0.2": 15.8}, "percent_in_the_up_spin": 53, "conductivity_over_the_bulk's_if_all_states_had_one_lifetime": 0.623}, "[11-2-3]": {"in_quanta_of_2e2_over_h_per_nm_of_width": 9.37, "per_area_of_the_cross_section_per_fOhm_m2": 0.412, "the_bulk's_per_fOhm_m2": 0.713, "over_the_bulk's": 0.577, "quanta_with_the_chemical_potential_shifted_by_eV": {"-0.2": 8.55, "-0.1": 8.51, "+0.1": 9.28, "+0.2": 9.3}, "percent_in_the_up_spin": 47, "conductivity_over_the_bulk's_if_all_states_had_one_lifetime": 0.288}}, "density_of_states_at_the_chemical_potential_per_eV_and_atom_of_the_conductor": 1.33, "the_bulk's_density_of_states": 0.924, "work_function_eV": 4.2, "excess_energy_eV_per_atom": 0.251, "excess_energy_per_nominal_surface_J_m2": 2.12, "moments_in_the_atoms'_spheres_muB": {"least": -0.02, "most": 0.44, "sum": 1.22}}, "RPBE": {"lengths_scaled_by": 1.0106, "ballistic_conductance_along": {"[1-210]": {"in_quanta_of_2e2_over_h_per_nm_of_width": 12.3, "per_area_of_the_cross_section_per_fOhm_m2": 0.53, "the_bulk's_per_fOhm_m2": 0.62, "over_the_bulk's": 0.855, "quanta_with_the_chemical_potential_shifted_by_eV": {"-0.2": 12.9, "-0.1": 13.5, "+0.1": 13.2, "+0.2": 14.9}, "percent_in_the_up_spin": 50, "conductivity_over_the_bulk's_if_all_states_had_one_lifetime": 0.711}, "[11-2-3]": {"in_quanta_of_2e2_over_h_per_nm_of_width": 8.28, "per_area_of_the_cross_section_per_fOhm_m2": 0.356, "the_bulk's_per_fOhm_m2": 0.67, "over_the_bulk's": 0.531, "quanta_with_the_chemical_potential_shifted_by_eV": {"-0.2": 8.0, "-0.1": 8.52, "+0.1": 9.85, "+0.2": 10.1}, "percent_in_the_up_spin": 49, "conductivity_over_the_bulk's_if_all_states_had_one_lifetime": 0.319}}, "density_of_states_at_the_chemical_potential_per_eV_and_atom_of_the_conductor": 0.964, "the_bulk's_density_of_states": 0.956, "work_function_eV": 3.91, "excess_energy_eV_per_atom": 0.218, "excess_energy_per_nominal_surface_J_m2": 1.76, "moments_in_the_atoms'_spheres_muB": {"least": -0.05, "most": 0.93, "sum": 2.68}}}, "agreement_on_the_conductance_per_area": {"[1-210]": {"range_across_methods_as_percent_of_their_mean": 21, "it_is": "below the bulk's in every method"}, "[11-2-3]": {"range_across_methods_as_percent_of_their_mean": 16, "it_is": "below the bulk's in every method"}}, "inside_the_film": {"about": "In r²SCAN. The shares of the conductance along [1-210] weigh each state by its projections on the atoms' spheres, which favour d orbitals.", "layers": 16, "spacings_of_the_top_layers_in_the_bulk_and_here_A": [[0.372, 0.397], [1.858, 1.727], [0.372, 0.337]], "percent_of_the_conductance_by_layer_from_the_top": [["Ti", 5.2], ["Ti", 7.0], ["Ti", 5.2], ["Ti", 5.4], ["Ti", 6.6], ["Ti", 6.7], ["Ti", 6.8], ["Ti", 6.9], ["Ti", 6.9], ["Ti", 6.8], ["Ti", 6.7], ["Ti", 6.6], ["Ti", 5.4], ["Ti", 5.2], ["Ti", 7.0], ["Ti", 5.2]]}, "structure_in_r²SCAN": {"repeat_A": [[2.9357, 0.0, 0.0], [1.4679, 5.2894, 0.0]], "currents'_directions": {"[1-210]": [1.0, 0.0, 0.0], "[11-2-3]": [0.267, -0.964, 0.0]}, "atoms_A": [["Ti", 2.936, 1.344, 7.609], ["Ti", 4.404, 3.869, 8.006], ["Ti", 2.936, 5.533, 9.733], ["Ti", 2.936, 2.689, 10.07], ["Ti", 4.404, 4.27, 11.969], ["Ti", 4.404, 1.429, 12.341], ["Ti", 2.936, 3.06, 14.202], ["Ti", 4.404, 5.496, 14.568], ["Ti", 4.404, 1.836, 16.432], ["Ti", 2.936, 4.272, 16.798], ["Ti", 2.936, 0.614, 18.659], ["Ti", 4.404, 3.062, 19.031], ["Ti", 2.936, 4.643, 20.93], ["Ti", 2.936, 1.799, 21.267], ["Ti", 4.404, 3.463, 22.994], ["Ti", 1.468, 0.699, 23.391]], "their_moments_muB": [1.12, 0.47, -0.14, 0.0, 0.03, 0.04, 0.01, 0.0, 0.0, 0.01, 0.04, 0.03, 0.0, -0.14, 0.47, 1.12]}, "notes_on_the_results": {"doubts": ["It has moments in r²SCAN, unlike the bulk in these runs. r²SCAN tends to overestimate a metal's moments, so they may be too large or spurious.", "The methods differ by over half on the largest moment, which is part of their spread."]}, "run_times": ["r²SCAN relaxation of a bulk crystal, in VASP, 2 runs (2 atoms): 20 to 37 s each on 16 vCPUs (Intel Xeon).", "r²SCAN bands of a bulk crystal, in VASP (2 atoms): 178 s on 16 vCPUs (AMD EPYC).", "PBEsol relaxation of a bulk crystal, in VASP, 2 runs (2 atoms): 11 to 24 s each on 16 vCPUs (AMD EPYC, Intel Xeon).", "PBEsol bands of a bulk crystal, in VASP (2 atoms): 70 s on 16 vCPUs (AMD EPYC).", "RPBE relaxation of a bulk crystal, in VASP, 2 runs (2 atoms): 8 to 22 s each on 16 vCPUs (AMD EPYC, Intel Xeon).", "RPBE bands of a bulk crystal, in VASP (2 atoms): 111 s on 16 vCPUs (Intel Xeon).", "PBEsol relaxation of a film, in VASP, 2 runs (16 atoms): 1,416 to 1,777 s each on 16 vCPUs (AMD EPYC).", "r²SCAN relaxation of a film, in VASP, 2 runs (16 atoms): 1,862 to 2,470 s each on 16 vCPUs (AMD EPYC).", "r²SCAN single point of a film, in VASP, 3 runs (16 atoms): 1,696 to 2,187 s each on 16 vCPUs (AMD EPYC).", "r²SCAN relaxation of a film, in VASP, which ended unfinished (16 atoms): 10,923 s on 16 vCPUs (AMD EPYC).", "r²SCAN bands of a film, in VASP (16 atoms): 6,750 s on 16 vCPUs (AMD EPYC).", "r²SCAN single point of a bulk crystal, in VASP (2 atoms): 299 s on 16 vCPUs (Intel Xeon).", "PBEsol bands of a film, in VASP (16 atoms): 3,225 s on 16 vCPUs (AMD EPYC).", "PBEsol single point of a film, in VASP (16 atoms): 5,011 s on 16 vCPUs (Intel Xeon).", "PBEsol single point of a bulk crystal, in VASP (2 atoms): 304 s on 16 vCPUs (AMD EPYC).", "RPBE bands of a film, in VASP (16 atoms): 3,360 s on 16 vCPUs (AMD EPYC).", "RPBE single point of a film, in VASP (16 atoms): 4,180 s on 16 vCPUs (Intel Xeon).", "RPBE single point of a bulk crystal, in VASP (2 atoms): 224 s on 16 vCPUs (AMD EPYC)."]}